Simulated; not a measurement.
{"formula": "CaMoO4", "space_group": "I4_1/amd", "property": "shifts of the vibrations at Γ with pressure", "method": {"name": "harmonic modes at Γ, from force constants by perturbation theory in r²SCAN, in cells with 2% less and more volume, with the shape and atoms relaxed", "program": "The DFT code, with our own scripts for the modes and their slopes", "known_error": "In our tests on 14 insulators without moments, half of 62 measured slopes, all under 10 cm⁻¹ per GPa, were met within 0.4, and nine in ten within 1.1."}, "notes": ["A Grüneisen parameter is −d ln ν/d ln V, and a slope is that times the frequency over the bulk modulus, both at zero pressure and 0 K.", "In our tests, two codes' Grüneisen parameters differed by up to 0.15 for lines above 170 cm⁻¹, and mostly by up to 0.4 for those from 90 to 150, and none under 90 was compared. For a line near 90 cm⁻¹ that pressure softens fast, they were −5.9 and −4.4.", "Polar modes are taken at their transverse frequencies.", "The remaining notes are on the crystal's structure and ground state.", "In a wide-gap oxide of Ti, V, Nb, Ta, Mo or W, the gap in r²SCAN is typically 0 to 15% below the measured edge of absorption, by our tests."], "caution": "The crystal's structure or ground state is in some doubt; see the notes after the results.", "values": {"highest_mode_slope_cm-1_per_GPa": 6.3, "highest_mode_gruneisen_parameter": 0.53, "least_gruneisen_parameter_of_modes_from_50_cm-1": -10.7, "modes": [{"frequency_cm-1": 68, "symmetry": "B1u", "allowed_in": "neither Raman nor infrared", "gruneisen_parameter": -10.7, "slope_cm-1_per_GPa": -9.1, "kinetic_energy_and_motion": "O 100%; turns MoO₄ groups"}, {"frequency_cm-1": 89, "symmetry": "Eg", "allowed_in": "Raman", "gruneisen_parameter": 1.9, "slope_cm-1_per_GPa": 2.1, "kinetic_energy_and_motion": "O 72%, Ca 21%; turns MoO₄ groups"}, {"frequency_cm-1": 102, "symmetry": "Eg", "allowed_in": "Raman", "gruneisen_parameter": -0.2, "slope_cm-1_per_GPa": -0.3, "kinetic_energy_and_motion": "Mo 50%, O 45%; shifts MoO₄ groups"}, {"frequency_cm-1": 136, "symmetry": "B1g", "allowed_in": "Raman", "gruneisen_parameter": 0.9, "slope_cm-1_per_GPa": 1.5, "kinetic_energy_and_motion": "Mo 56%, O 26%, Ca 18%; shifts MoO₄ groups"}, {"frequency_cm-1": 153, "symmetry": "A2g", "allowed_in": "neither Raman nor infrared", "gruneisen_parameter": -1.1, "slope_cm-1_per_GPa": -2.1, "kinetic_energy_and_motion": "O 100%; turns MoO₄ groups"}, {"frequency_cm-1": 171, "symmetry": "Eu", "allowed_in": "infrared", "gruneisen_parameter": 0.33, "slope_cm-1_per_GPa": 0.7, "kinetic_energy_and_motion": "O 79%; turns MoO₄ groups"}, {"frequency_cm-1": 185, "symmetry": "A2u", "allowed_in": "infrared", "gruneisen_parameter": 2.31, "slope_cm-1_per_GPa": 5.4, "kinetic_energy_and_motion": "Ca 70%, O 28%"}, {"frequency_cm-1": 189, "symmetry": "B1g", "allowed_in": "Raman", "gruneisen_parameter": 3.16, "slope_cm-1_per_GPa": 7.5, "kinetic_energy_and_motion": "Ca 80%"}, {"frequency_cm-1": 224, "symmetry": "Eu", "allowed_in": "infrared", "gruneisen_parameter": 3.94, "slope_cm-1_per_GPa": 11.1, "kinetic_energy_and_motion": "Ca 67%, O 24%"}, {"frequency_cm-1": 241, "symmetry": "Eg", "allowed_in": "Raman", "gruneisen_parameter": 3.39, "slope_cm-1_per_GPa": 10.3, "kinetic_energy_and_motion": "Ca 73%, O 15%"}, {"frequency_cm-1": 273, "symmetry": "B2g", "allowed_in": "Raman", "gruneisen_parameter": -0.5, "slope_cm-1_per_GPa": -1.7, "kinetic_energy_and_motion": "O 100%; bends MoO₄ groups"}, {"frequency_cm-1": 281, "symmetry": "Eu", "allowed_in": "infrared", "gruneisen_parameter": -0.49, "slope_cm-1_per_GPa": -1.7, "kinetic_energy_and_motion": "O 84%, Mo 16%; bends MoO₄ groups"}, {"frequency_cm-1": 323, "symmetry": "A1g", "allowed_in": "Raman", "gruneisen_parameter": 0.46, "slope_cm-1_per_GPa": 1.9, "kinetic_energy_and_motion": "O 100%; bends MoO₄ groups"}, {"frequency_cm-1": 334, "symmetry": "A1u", "allowed_in": "neither Raman nor infrared", "gruneisen_parameter": 0.02, "slope_cm-1_per_GPa": 0.1, "kinetic_energy_and_motion": "O 100%; bends MoO₄ groups"}, {"frequency_cm-1": 346, "symmetry": "Eg", "allowed_in": "Raman", "gruneisen_parameter": 0.12, "slope_cm-1_per_GPa": 0.5, "kinetic_energy_and_motion": "O 87%; bends MoO₄ groups"}, {"frequency_cm-1": 361, "symmetry": "A2u", "allowed_in": "infrared", "gruneisen_parameter": 0.6, "slope_cm-1_per_GPa": 2.7, "kinetic_energy_and_motion": "O 63%, Mo 27%; bends MoO₄ groups"}, {"frequency_cm-1": 378, "symmetry": "B2u", "allowed_in": "neither Raman nor infrared", "gruneisen_parameter": 0.55, "slope_cm-1_per_GPa": 2.6, "kinetic_energy_and_motion": "O 100%; bends MoO₄ groups"}, {"frequency_cm-1": 413, "symmetry": "B1g", "allowed_in": "Raman", "gruneisen_parameter": 0.5, "slope_cm-1_per_GPa": 2.6, "kinetic_energy_and_motion": "O 82%, Mo 16%; bends MoO₄ groups"}, {"frequency_cm-1": 837, "symmetry": "Eu", "allowed_in": "infrared", "gruneisen_parameter": 0.55, "slope_cm-1_per_GPa": 5.8, "kinetic_energy_and_motion": "O 81%, Mo 19%; stretches Mo–O antisymmetrically"}, {"frequency_cm-1": 841, "symmetry": "B1g", "allowed_in": "Raman", "gruneisen_parameter": 0.58, "slope_cm-1_per_GPa": 6.2, "kinetic_energy_and_motion": "O 80%, Mo 20%; stretches Mo–O antisymmetrically"}, {"frequency_cm-1": 851, "symmetry": "A2u", "allowed_in": "infrared", "gruneisen_parameter": 0.52, "slope_cm-1_per_GPa": 5.6, "kinetic_energy_and_motion": "O 77%, Mo 23%; stretches Mo–O antisymmetrically"}, {"frequency_cm-1": 871, "symmetry": "Eg", "allowed_in": "Raman", "gruneisen_parameter": 0.53, "slope_cm-1_per_GPa": 5.8, "kinetic_energy_and_motion": "O 81%, Mo 19%; stretches Mo–O antisymmetrically"}, {"frequency_cm-1": 939, "symmetry": "B2u", "allowed_in": "neither Raman nor infrared", "gruneisen_parameter": 0.52, "slope_cm-1_per_GPa": 6.1, "kinetic_energy_and_motion": "O 100%; stretches Mo–O symmetrically"}, {"frequency_cm-1": 946, "symmetry": "A1g", "allowed_in": "Raman", "gruneisen_parameter": 0.53, "slope_cm-1_per_GPa": 6.3, "kinetic_energy_and_motion": "O 100%; stretches Mo–O symmetrically"}], "bulk_modulus_GPa": 80, "percent_change_of_axes_for_1_percent_of_volume": {"a": 0.36, "c": 0.29}}, "measured": ["Measured on CaMoO4 (I41/a): bulk modulus 83 GPa.", "Measured on CaMoO4 (I41/a): bulk modulus 80.5 GPa (single crystal, 298 K, Reuss value from single-crystal elastic constants).", "Measured on CaMoO4 (I41/a): bulk modulus 82 GPa (high-pressure X-ray diffraction)."], "structure": {"origin_choice": 2, "cell": {"a": 7.358, "c": 6.599}, "sites": [["Ca", "4a", 0, 0.75, 0.125], ["Mo", "4b", 0, 0.25, 0.375], ["O", "16h", 0, 0.0615, 0.2095]], "relaxed_in": "r²SCAN", "starting_structure": "a guess, made by putting other elements into another crystal's structure, and relaxing or resizing it with learned potentials"}, "ground_state": {"method": "r²SCAN", "program": "dft", "energy_above_hull_meV_per_atom": 43, "magnetic_order": "none"}, "notes_on_the_results": {"notes": ["A separate calculation of its harmonic spectrum, by frozen waves, found no imaginary mode at its own wavevectors.", "The remaining notes are on the crystal's structure and ground state.", "The crystal lies 43 meV per atom above another structure of this formula, a measured one (COD 1570754) in space group I4_1/a."]}, "run_times": {"this_property": ["r²SCAN relaxation in a fixed cell, 5 runs (12 atoms, 6×6×6 k-mesh): from 7 s (3 steps) to 9 s (4 steps) on 16 vCPUs (AMD EPYC), summing to 41 s.", "r²SCAN DFPT Γ-point phonons with their ground state, 3 runs (12 atoms, 45 k-points): 15 to 25 s each on 16 vCPUs (Intel Xeon), summing to 63 s.", "Together these used 28 vCPU-minutes."]}}